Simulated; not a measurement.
{"formula": "ZrTiNi", "space_group": "Pnma", "property": "electric field gradients and quadrupole couplings", "method": {"name": "r²SCAN", "program": "our DFT code", "known_error": "In our tests on 74 crystals, 83 quadrupole couplings of various elements lay typically 10% from the measured ones, and within 25% four times in five, though small ones can be far off."}, "notes": ["The gradients are for atoms at rest. Vzz is the tensor's principal value of largest size. A coupling is the size of eQVzz/h, for the isotope's tabulated quadrupole moment Q (Stone, IAEA, INDC(NDS)-0833, 2021).", "The gradient at Ni is less sure than the known error says. In our repeats of gradients over 0.3 × 10²¹ V/m² that passed our other checks, our DFT code's and VASP's sizes differed by over a quarter at 17 of 48 sites of Ni and 12 of 44 of Ir, against 4% of all others."], "caution": "Some of these results are doubtful; see the notes after them.", "values": {"sites": {"Zr": {"Vzz_1e21_V_per_m2": -4.68, "asymmetry": 0.48, "isotope": "91Zr", "quadrupole_coupling_size_MHz": 19.9, "highest_NQR_line_MHz": 5.74}, "Ti": {"Vzz_1e21_V_per_m2": 1.07, "asymmetry": 0.88, "Vzz_axis": "at 78° to its shortest bond (to Ni)", "isotope": "49Ti", "quadrupole_coupling_size_MHz": 6.4, "highest_NQR_line_MHz": 1.26}, "Ni": {"Vzz_1e21_V_per_m2": 1.62, "asymmetry": 0.96, "isotope": "61Ni", "quadrupole_coupling_size_MHz": 6.35, "highest_NQR_line_MHz": 3.63}}}, "structure": {"cell": {"a": 6.867, "b": 4.168, "c": 7.057}, "sites": [["Zr", "4c", 0.0314, 0.25, 0.1674], ["Ti", "4c", 0.1437, 0.25, 0.5829], ["Ni", "4c", 0.2887, 0.25, 0.9025]], "relaxed_in": "r²SCAN", "starting_structure": "a guess, made by putting other elements into another crystal's structure, and relaxing or resizing it with learned potentials"}, "ground_state": {"method": "r²SCAN", "program": "our DFT code", "energy_above_hull_meV_per_atom": 0, "magnetic_order": "none"}, "notes_on_the_results": {"notes": ["At Zr and Ni, a coarser mesh of k-points may change the gradient by up to a quarter, or by 0.04 × 10²¹ V/m² where it is small.", "Where the asymmetry is near 1, Vzz's sign and axis say little."]}, "run_times": {"this_property": ["Our DFT code, r²SCAN single point with electric field gradients, 2 runs (12 atoms): 13 s (450 k-points) and 19 s (924 k-points) on 16 vCPUs (AMD EPYC)."]}}